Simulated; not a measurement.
{"formula": "SnTa2O6", "space_group": "C2/c", "property": "core-level binding energy in X-ray photoemission", "of": {"line": "O 1s"}, "method": {"name": "HSE06 without the valence electrons' spin–orbit coupling, with a core electron taken out of one atom in a supercell of 72 atoms, and the valence electrons relaxed (ΔSCF)", "program": "dft", "known_error": "In our tests without moments, this calculation in HSE06 missed 25 measured lines of B to Ti by 0.45 eV on average, mostly on the low side."}, "notes": ["The hole leaves the supercell charged. The DFT code adds 0.38 eV for its periodic images, with the electrons' permittivity of 5.2 to 6.1 that it gives in r²SCAN.", "Counted from the valence band's top, an energy tells as much of that top as of the atom's charge, and a spectrum that is counted from the Fermi level would lie higher.", "The sites of O are numbered as the structure lists them, and a value without a site is the mean over its atoms.", "The energies are the calculation's own, with no measured line to set their scale. In the supercell, the DFT code's search for a lower state of the electrons was off. Satellites, vibrations and surfaces are left out.", "The remaining notes are on the crystal's structure and ground state.", "The gap in r²SCAN is typically 20 to 30% too narrow, by our tests."], "values": {"binding_energy_from_the_valence_band_top_eV": 528.32, "binding_energy_from_the_valence_band_top_by_site_eV": {"O1": 528.21, "O2": 528.26, "O3": 528.5}, "counted_from": "the valence band's top"}, "structure": {"cell": {"a": 17.264, "b": 4.87, "c": 5.556, "beta": 91.38}, "sites": [["Sn", "4e", 0, 0.2289, 0.25], ["Ta", "8f", 0.1699, 0.2434, 0.6635], ["O", "8f", 0.073, 0.08, 0.5945], ["O", "8f", 0.1442, 0.4594, 0.928], ["O", "8f", 0.2188, 0.062, 0.3515]], "relaxed_in": "r²SCAN", "starting_structure": "a calculated one from the Materials Project"}, "ground_state": {"method": "r²SCAN", "program": "dft", "energy_above_hull_meV_per_atom": 0, "magnetic_order": "none"}, "notes_on_the_results": {"notes": ["The same calculation in plain r²SCAN gives a mean of 529.31 eV. Part of that difference is the core's own, and alike in all of the element's crystals.", "The energies include +0.09 eV, by which a finer search of the k-points moves their zero in the ground state's own functional.", "The remaining notes are on the crystal's structure and ground state.", "The crystal's relaxation began in space group Cc with 18 atoms in the primitive cell, and ended within 0.03 Å of the higher symmetry of space group C2/c."]}, "run_times": {"this_property": ["HSE06 single point (18 atoms, 32 k-points): 21 s on 16 vCPUs (AMD EPYC).", "r²SCAN DFPT permittivity and Born charges with their ground state (18 atoms, 100 k-points, 100-point k-mesh for the density and further k-points of its own for the field's response): 14 s on 16 vCPUs (AMD EPYC).", "pydefect, image-charge correction: 2 s on 4 vCPUs (AMD EPYC).", "HSE06 ΔSCF core-level binding energy from a ground state and a spin-polarised core-hole run, 3 runs (72 atoms, 8 k-points): 45 to 46 min each on 32 vCPUs (AMD EPYC), summing to 2.3 h.", "r²SCAN single point (18 atoms, 32 k-points): 11 s on 4 vCPUs (AMD EPYC).", "r²SCAN ΔSCF core-level binding energy from a ground state and a spin-polarised core-hole run, 3 runs (72 atoms, 8 k-points): 76 s to 1.7 min each on 16 vCPUs (AMD EPYC), summing to 4.7 min.", "Together these used 75 vCPU-hours."]}}